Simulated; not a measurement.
{"formula": "CrH", "space_group": "P6_3/mmc", "property": "the elastic constants, and the bulk, shear and Young's moduli", "method": {"name": "small strains, starting from the crystal as relaxed in rev-vdW-DF2", "program": "VASP 6.6.1", "run_in": "rev-vdW-DF2", "as_run": ["VASP strained the relaxed crystal, in rev-vdW-DF2."], "in_general": "The cell is strained slightly along each independent direction, its atoms are relaxed, and the elastic constants are read from the stresses, in the ground state's own method and magnetic order. The moduli are Hill's means for a dense polycrystal at 0 K. They say how a perfect crystal gives at first, and nothing of when it yields or breaks. Our DFT code, VASP or ABINIT gives the forces and stresses, and our own scripts fit the constants to them. Outside our DFT code they also relax the atoms, and they correct VASP's stress for its cutoff."}, "notes": ["VASP strained the relaxed crystal, in rev-vdW-DF2."], "structure": {"cell": {"a": 2.661, "c": 4.325}, "sites": [["Cr", "2c", "1/3", "2/3", 0.25], ["H", "2a", 0, 0, 0]], "relaxed_in": "rev-vdW-DF2", "starting_structure": "a calculated one from the Alexandria database"}, "values": {"bulk_modulus_in_GPa": 256, "shear_modulus_in_GPa": 161, "Young's_modulus_in_GPa": 400}, "notes_on_the_results": {"notes": ["Elastic constants in GPa (atoms relaxed under strains of about 2%, x along a and y in the plane of a and b): C₁₁ = 442, C₁₂ = 173, C₁₃ = 149, C₃₃ = 477, C₄₄ = 192.", "A polycrystal, by Hill's mean: bulk modulus 256 GPa, shear modulus 161 GPa, Young's modulus 400 GPa, Poisson's ratio 0.24."]}, "run_times": {"this_calculation": ["The learned potential PET-OMat, finite-difference Hessian to precondition DFT's relaxation, 4 runs (4 atoms): 1 to 7 s each on 4 vCPUs (Intel Xeon), summing to 16 s.", "VASP, rev-vdW-DF2 relaxation in a fixed cell for the elastic constants, 4 runs (4 atoms, 13,328 k-points): from 49 s (1 step) to 15 min (4 steps) on 16 vCPUs (Intel Xeon), summing to 26 min.", "Together these used 6.9 vCPU-hours."]}}